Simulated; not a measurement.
{"reaction": "Ti(NMe2)4(NH3) → Ti(NMe2)4 + NH3", "what": "Loss of NH3 from amminetetrakis(dimethylamido)titanium as a neutral molecule, in the gas", "ligands": {"NMe2": "dimethylamido", "NH3": "ammine"}, "about": "Each species is calculated as one uncharged molecule in vacuum, in its lowest form found, whatever its form in a real solid, liquid or vapour. Molecules are chosen to fill series, and some have never been made.", "series": ["Loss of NH3 from M(NMe2)4(NH3) as a neutral molecule, in the gas", "Loss of L from Ti(NMe2)4L as a neutral molecule, in the gas", "Loss of NH3 from Ti(NH3)Z4 as a neutral molecule, in the gas"], "method": {"program": "The DFT code, in Gaussian basis sets, with all electrons and scalar relativity (X2C).", "structures": "Shapes, conformers and spins were searched with the learned potential OrbMol-v2. The lowest few of each spin were then relaxed in PBE0-D3(BJ), which also gave the harmonic vibrations. That used x2c-TZVPPall on C and H, and the energies' basis on other atoms.", "energies": "Single points on those structures, each with a search for lower electronic states, in x2c-TZVPPall (quadruple zeta from K on) with added diffuse functions, and with no counterpoise correction. Open shells are unrestricted, and so is a singlet where that lowers it. Each species has the spin that is lowest in ωB97M-V, which is the main method. ωB97M(2) is a double hybrid.", "CCSD(T)": "On restricted Hartree–Fock orbitals, in x2c-TZVPPall, plus MP2's change on going to x2c-QZVPPall with added diffuse functions. Hf to Hg instead have cc-pwCVTZ-PP and cc-pwCVQZ-PP, with core potentials. The valence is correlated, with any shells just under it, and the rest is frozen. It isn't extrapolated to a complete basis.", "thermal_terms": "An ideal gas at 1 bar, of rigid rotors with PBE0-D3(BJ)'s unscaled harmonic vibrations. The entropy of modes under about 100 cm⁻¹ is damped by Grimme's formula. Only one conformer counts, so entropies and free energies of floppy molecules are rough. All the methods share these terms, and the spin–orbit shift.", "charges_and_bond_orders": "Intrinsic charges and spin populations come from the DFT code's own form of intrinsic atomic orbitals, and bond orders are Wiberg–Mayer indices in similar orbitals.", "spin_orbit_coupling": "Only degenerate radicals' first-order lowering is counted, from their PBE0 orbitals, or for a free atom from the DFT code's built-in PBE atom."}, "check_against_measurements": "This reaction counts as unchecked, as the check had too few cases like it. On 25 measured binding enthalpies of neutral ligands (mostly CO on transition metals, and amines and ethers on group 13), ωB97M-V is off by a mean of 13 kJ/mol (12%), and misses the marks that were set beforehand.", "check_of_the_search": "Of 139 random reactions that were searched again, with 2.5 times the effort and other random starts, 0 of 263 species and 2 of 32 saddles came out over 4 kJ/mol lower. The largest fall in a barrier was 41 kJ/mol (13%). The reaction enthalpies moved by a mean of 0.1 kJ/mol (0.04%). That leaves out 1 whose repeat hadn't ended.", "products_less_reactants": {"enthalpy_at_298_K_kJ_per_mol": {"ωB97M-V": 13.2, "PBE0-D3(BJ)": 13.7, "r²SCAN-D4": 13.7, "ωB97M(2)": 12.7, "CCSD(T)": 13.7}, "agreement": "The 5 values agree on its sign. They span 1 kJ/mol, or 8% of ωB97M-V's.", "its_parts_kJ_per_mol": {"ωB97M-V electronic energy": 19.1, "spin–orbit shift": 0.0, "PBE0-D3(BJ) zero-point energy": -6.1, "heating to 298 K": 0.2}, "PBE0-D3(BJ)_entropy_at_298_K_J_per_mol_K": 117, "ωB97M-V_Gibbs_energy_at_1_bar_kJ_per_mol": {"298 K": -22, "500 K": -46, "700 K": -70}, "D3(BJ)_dispersion's_part_of_PBE0's_value_kJ_per_mol": 12.7}, "the_broken_bond_in_PBE0-D3(BJ)": {"ligand": "NH3", "binds": "not bonded to the centre", "distances_Å": {"Ti–N": 3.786}, "bond_order": 0.0, "ligand's_intrinsic_charge_e": -0.01, "ligand's_Bader_charge_e": -0.01, "electronic_energy_to_part_the_unrelaxed_fragments_kJ_per_mol": 23, "their_relaxation_afterwards_kJ_per_mol": {"the rest": -3, "the ligand": 0}}, "ceilings_on_the_rate": {"method": "A rough ceiling, as no path was searched: the equilibrium constant, times the rate at which the two products would rejoin if every collision of hard spheres 5 Å across did so, and at most kT/h. A barrier to rejoining, a change of spin or the need to line up makes the real rate lower, perhaps by powers of ten. It's the forward rate alone, in the high-pressure limit, so a small molecule at a reactor's pressure can be far slower, and a surface far faster. The rates aren't checked against measurements, and an error of 10 kJ/mol changes one 8-fold at 300 °C. The methods share their entropies, whose error can be tenfold too, and isn't in the spread.", "200 °C": "In every method it's at the cap that kT/h sets, 10^13.0 per s, so the energies don't limit it.", "300 °C": "In every method it's at the cap that kT/h sets, 10^13.1 per s, so the energies don't limit it.", "400 °C": "In every method it's at the cap that kT/h sets, 10^13.1 per s, so the energies don't limit it."}, "species": [{"species": "Ti(NMe2)4(NH3)", "name": "amminetetrakis(dimethylamido)titanium", "formula": "C8H27N5Ti", "spin": "singlet", "starts_relaxed": {"by the learned potential": 48, "by DFT, until clearly higher": 4}, "in_PBE0-D3(BJ)": {"bonds_to_the_centre": [{"ligand": "NMe2", "count": 2, "distances_Å": {"Ti–N": 1.898}, "bond_order": 0.98, "relaxed_force_constant_N_per_m": 309, "ligand's_intrinsic_charge_e": -0.31}, {"ligand": "NMe2", "count": 1, "distances_Å": {"Ti–N": 1.885}, "bond_order": 1.01, "relaxed_force_constant_N_per_m": 314, "ligand's_intrinsic_charge_e": -0.3}, {"ligand": "NMe2", "count": 1, "distances_Å": {"Ti–N": 1.927}, "bond_order": 0.87, "relaxed_force_constant_N_per_m": 262, "ligand's_intrinsic_charge_e": -0.37}, {"ligand": "NH3", "count": 1, "binds": "not bonded to the centre", "distances_Å": {"Ti–N": 3.786}, "bond_order": 0.0, "ligand's_intrinsic_charge_e": -0.01}], "angles_degrees": {"N–Ti–N": [106, 107, 108, 111, 113]}, "centre's_charge_e": {"intrinsic": 1.32, "Bader": 2.12}, "dipole_moment_D": 0.87, "highest_filled_level_eV": -5.74, "orbital_gap_eV": 5.34, "zero_point_energy_kJ_per_mol": 952.1, "entropy_at_298_K_J_per_mol_K": 683, "strongest_harmonic_infrared_bands_[cm⁻¹,km/mol]": [[594, 188], [991, 570], [2963, 755], [2970, 232], [2995, 311]], "atoms_Å": "Ti 0.000 0.000 0.000; C -0.634 -2.753 -0.566; N -0.083 -1.538 -1.110; C 0.315 -1.680 -2.484; H 0.099 -3.573 -0.583; H -0.944 -2.609 0.472; H -1.513 -3.092 -1.133; H 0.711 -0.738 -2.864; H -0.530 -1.980 -3.122; H 1.093 -2.449 -2.601; C 1.654 0.891 2.102; N 1.398 -0.240 1.241; C 2.277 -1.350 1.480; H 2.677 1.271 1.974; H 1.532 0.626 3.162; H 0.968 1.720 1.892; H 2.191 -1.717 2.513; H 2.043 -2.173 0.805; H 3.329 -1.071 1.324; C -2.923 -0.012 0.165; N -1.696 0.155 0.901; C -1.927 0.225 2.320; H -2.726 -0.161 -0.900; H -3.586 0.861 0.263; H -3.489 -0.888 0.515; H -0.991 0.361 2.862; H -2.407 -0.690 2.698; H -2.590 1.063 2.585; C -0.629 2.072 -1.990; N 0.375 1.472 -1.153; C 1.641 2.148 -1.256; H -0.793 3.132 -1.744; H -0.347 2.028 -3.053; H -1.589 1.561 -1.885; H 1.565 3.205 -0.958; H 2.386 1.673 -0.617; H 2.023 2.130 -2.288; N -0.941 3.382 1.417; H -0.775 4.008 0.639; H -1.674 3.794 1.978; H -1.299 2.514 1.029"}}, {"species": "Ti(NMe2)4", "name": "tetrakis(dimethylamido)titanium (TDMAT)", "formula": "C8H24N4Ti", "spin": "singlet", "starts_relaxed": {"by the learned potential": 32, "by DFT, until clearly higher": 1}, "in_PBE0-D3(BJ)": {"bonds_to_the_centre": [{"ligand": "NMe2", "count": 4, "distances_Å": {"Ti–N": 1.903}, "bond_order": 0.95, "relaxed_force_constant_N_per_m": 297, "ligand's_intrinsic_charge_e": -0.33}], "angles_degrees": {"N–Ti–N": [109, 110]}, "centre's_charge_e": {"intrinsic": 1.33, "Bader": 2.12}, "dipole_moment_D": 0.01, "highest_filled_level_eV": -5.78, "orbital_gap_eV": 5.34, "zero_point_energy_kJ_per_mol": 855.4, "entropy_at_298_K_J_per_mol_K": 607, "strongest_harmonic_infrared_bands_[cm⁻¹,km/mol]": [[601, 274], [993, 619], [1292, 217], [2964, 1028], [2997, 401]], "atoms_Å": "Ti 0.000 0.000 0.000; C -1.361 -0.550 -2.479; N -1.520 -0.034 -1.143; C -2.874 0.354 -0.856; H -2.006 -1.423 -2.659; H -1.615 0.203 -3.240; H -0.328 -0.861 -2.655; H -3.223 1.143 -1.538; H -2.958 0.728 0.165; H -3.569 -0.493 -0.962; C 0.162 -2.879 -0.083; N 0.926 -1.658 -0.118; C 2.335 -1.890 -0.283; H 0.453 -3.517 0.764; H -0.906 -2.666 0.014; H 0.300 -3.472 -0.999; H 2.879 -0.946 -0.318; H 2.549 -2.435 -1.215; H 2.746 -2.490 0.542; C 1.137 2.187 -1.745; N 1.159 1.412 -0.535; C 2.191 1.835 0.377; H 0.338 1.847 -2.404; H 2.087 2.108 -2.294; H 0.972 3.255 -1.540; H 2.161 1.245 1.298; H 3.194 1.717 -0.060; H 2.080 2.893 0.657; C -0.596 -0.659 2.886; N -0.565 0.277 1.796; C -0.994 1.596 2.184; H -0.255 -1.642 2.559; H 0.053 -0.338 3.715; H -1.610 -0.770 3.296; H -0.932 2.290 1.341; H -2.036 1.597 2.539; H -0.374 2.004 2.996"}}, {"species": "NH3", "name": "ammonia", "formula": "H3N", "smiles": "N", "spin": "singlet"}], "notes_on_the_results": {"remarks": ["In the lowest form found, NH3 is only loosely held, over 1.3 times the sum of the covalent radii from the centre."]}, "run_times": ["search over shapes, conformers and spins, with the learned potential OrbMol-v2, 3 runs (4 to 41 atoms): 11 to 609 s each on 4 vCPUs (AMD EPYC).", "PBE0-D3(BJ) relaxations and vibrations, in the DFT code, 2 runs (37 to 41 atoms): 271 to 1,240 s each on 16 vCPUs (AMD EPYC).", "single points in four functionals, with PBE0's charges and bond orders, in the DFT code, 2 runs (37 to 41 atoms): 185 to 340 s each on 16 vCPUs (AMD EPYC).", "PBE0-D3(BJ) relaxations and vibrations, in the DFT code (4 atoms): 7 s on 4 vCPUs (AMD EPYC).", "single points in four functionals, with PBE0's charges and bond orders, in the DFT code (4 atoms): 15 s on 4 vCPUs (AMD EPYC).", "CCSD(T) in a triple-zeta basis, and MP2 in a quadruple-zeta one, in the DFT code (41 atoms): 121 s on one H200.", "CCSD(T) in a triple-zeta basis, and MP2 in a quadruple-zeta one, in the DFT code (37 atoms): 105 s on one H100.", "CCSD(T) in a triple-zeta basis, and MP2 in a quadruple-zeta one, in the DFT code (4 atoms): 3 s on 4 vCPUs (AMD EPYC).", "PBE0-D3(BJ) single points of the two unrelaxed fragments, in the DFT code (37 atoms): 35 s on 16 vCPUs (AMD EPYC)."]}